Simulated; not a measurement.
{"step": "Ru(tmm)(CO)3* → Ru(CH2C(CH)CH2)(CO)3* + H*", "abbreviations": {"tmm": "trimethylenemethane, C4H6"}, "face": "Ru(10-15)", "about": "Part of a network of reactions for the thermal atomic layer deposition of Ru on itself. The slab was cut from the crystal at rev-vdW-DF2's lattice (a = 2.711, c = 4.276 Å), and is 7.2 Å thick, with its lowest 50% of atoms held. It has narrow (0001) terraces, between steps of both close-packed sorts. In rev-vdW-DF2's tests of this slab with Cl, CO and an adatom, a finer k-mesh than the energies' moved an energy of adsorption by up to 0.01 eV (0.6%), a wider cell (where the site was the same) by 0.01 eV (0.6%), and more held layers by 0.13 eV (7.0%), where the percentages are of those energies' mean size.", "method": "Plane-wave PAW DFT in our DFT code. rev-vdW-DF2 made the structures and vibrations, from starts that learned potentials proposed, and r²SCAN+rVV10, optB88-vdW and RPBE are single points on those structures. optB88-vdW is close kin to rev-vdW-DF2, so their agreement shows little, and RPBE has no dispersion, so it binds large fragments too weakly. A star marks what is adsorbed. Each fragment is alone in its cell on a clean face, where a film that grows is crowded and rough. Energies are electronic, with no zero-point energy unless they say so. The slab is Ru100, with its lowest 50 atoms held, in a cell of 1.69 nm² by 25 Å, with a dipole correction. Its k-mesh is 2×2 shifted for structures and 2×2 shifted for energies, which are extrapolated from a Gaussian smearing of 0.2 eV. Each energy had a search for lower electronic states. rev-vdW-DF2's also tested for a magnet, and the other methods have spin only where it found one. Wavenumbers are with the slab held still, so by the reduced mass the stretch of a bond to one of its atoms is too low, by up to about half where that atom is much the lighter. Reactants and products are each at their lowest found, and apart, from runs that aren't among those timed here. For a metal complex that any cycle doses, a whole silane, H2, O2, O3 and N2O, that is only among the forms in which it lands from the gas. Free molecules and solids were relaxed in rev-vdW-DF2 too, in cells and meshes of their own, and each method has one cutoff for them and the slab. Atoms count as bonded within 1.22 times the sum of their covalent radii plus 0.1 Å, and hollows of different stacking aren't told apart.", "search": "The learned potential PET-MAD began 18 scans and 40 guesses with the bonds half made, and refined the lowest, which it also tried at 24 other places. Another learned potential climbed from 32 copies of the lowest tops. DFT tried 3 of the lowest paths, and a lower one may exist. Moves between sites and conformers are taken to be faster than the step. One calculator jumped between all these structures, which is the likely cause of any warning on its trajectory's energy.", "known_errors": ["Against 15 barriers of small molecules on Ru, Rh, Ir and NiAl, derived from measurements (three are those of functionals that match molecular beams, one of them RPBE), the mean absolute error was 0.41 eV (46% of the mean size) in rev-vdW-DF2, 0.50 (55%) in r²SCAN+rVV10, 0.35 (39%) in optB88-vdW and 0.16 (18%) in RPBE. On average rev-vdW-DF2 put the 7 from the gas 0.56 eV (77%) too low, the 5 splittings on the surface 0.29 eV (31%) too low and the 3 recombinations 0.28 eV (22%) too high. In rev-vdW-DF2, 29 differences between them of over 0.2 eV (0.87 on average) were 58% off, and 86% had the right sign. So rev-vdW-DF2 missed our pass mark (0.2 eV and 25%, with differences under 50% off and 85% right in sign). RPBE met it. Trends between faces are barely tested. No measured case had a halogen, a precursor or a large ligand, or was on Mo or a silicide.", "In all 26 whole reactions that were checked against tabulated enthalpies (of metal halides, carbonyls and RuO₄), all four methods put the way from the gaseous precursor to the film too far uphill, by a mean 1.6 to 1.9 eV a molecule (47% to 57% of the mean size). Their spread doesn't show this error, and how it's shared among the steps is unknown.", "A random 162 steps were searched again on PET-MAD alone, about three times as hard and from another seed. In rev-vdW-DF2 its top was over 0.1 eV lower (about 14% of a typical barrier) in 24, and that much higher in 11. Only 10 of the lower ones were converged saddles that lead to the products, and those were at most 0.5 eV lower.", "As a test of the program alone, VASP made r²SCAN+rVV10 single points on the same structures for 1099 steps of smaller fragments without spin. Its barriers differed from our DFT code's by a mean 0.004 eV (0.6% of their mean size), and by at most 0.03."], "outcome": "The top is a saddle that was converged on DFT's forces, with a negative curvature along its mode. DFT relaxations from its two sides gave the structures before and after it. Those could stop at 0.05 eV/Å, so either may be a shelf and no true minimum.", "top_above_the_reactants_eV": {"r²SCAN+rVV10": 0.73, "optB88-vdW": 0.83, "RPBE": 0.84}, "top_above_the_free_molecule_eV": {"rev-vdW-DF2": -4.06, "r²SCAN+rVV10": -4.7, "optB88-vdW": -3.76, "RPBE": -1.39, "range": "3.31 eV, 95% of their mean size (0.94 eV without RPBE)", "signs": "agree"}, "reaction_energy_eV": {"rev-vdW-DF2": -0.66, "r²SCAN+rVV10": -0.69, "optB88-vdW": -0.62, "RPBE": -0.69, "range": "0.07 eV, 11% of their mean size (0.07 eV without RPBE)", "signs": "agree"}, "rates": {"about": "By transition-state theory, at kT/h over the highest in free energy of the top and the two sides, with no tunnelling, diffusion or count of equivalent paths. Where two fragments meet, a constant is per site, and is to be multiplied by both coverages. The adsorbate's atoms vibrate harmonically on a rigid slab, with imaginary modes and those under 50 cm⁻¹ raised to that, which understates the entropy of what is loosely bound.", "°C": [200, 300, 400], "forward": {"rev-vdW-DF2_zero_point_change_to_the_top_eV": -0.18, "rev-vdW-DF2_prefactor_over_the_top_at_300_°C_per_s": "1.8e+13", "log10_rate_constant_per_s": {"rev-vdW-DF2": [7.5, 8.6, 9.3], "r²SCAN+rVV10": [7.3, 8.4, 9.2], "optB88-vdW": [6.2, 7.5, 8.5], "RPBE": [6.1, 7.4, 8.3], "range": [1.4, 1.2, 1.0], "range_without_RPBE": [1.3, 1.1, 0.8]}}, "backward": {"rev-vdW-DF2_zero_point_change_to_the_top_eV": -0.04, "rev-vdW-DF2_prefactor_over_the_top_at_300_°C_per_s": "9.2e+12", "log10_rate_constant_per_s": {"rev-vdW-DF2": [-1.3, 1.3, 3.1], "r²SCAN+rVV10": [-1.8, 0.8, 2.7], "optB88-vdW": [-2.1, 0.6, 2.5], "RPBE": [-3.1, -0.2, 1.8], "range": [1.8, 1.5, 1.3], "range_without_RPBE": [0.8, 0.7, 0.6]}}, "from_the_gas": {"about": "Of an ideal gas that is trapped at every collision, and then either leaves or takes this step, on 15 sites a nm².", "collisions_per_site_and_s_at_10_Pa": [5200.0, 4700.0, 4400.0], "log10_chance_per_collision": {"rev-vdW-DF2": [0.0, 0.0, 0.0], "r²SCAN+rVV10": [0.0, 0.0, 0.0], "optB88-vdW": [0.0, 0.0, 0.0], "RPBE": [0.0, 0.0, 0.0], "range": [0.0, 0.0, 0.0], "range_without_RPBE": [0.0, 0.0, 0.0]}}}, "in_rev-vdW-DF2": {"apart": {"Ru(tmm)(CO)3*": "Ru to 5 Ru; C to 1 Ru (×4); C to 2 Ru; O to 1 Ru", "Ru(CH2C(CH)CH2)(CO)3*": "Ru to 5 Ru; C to 1 Ru (×6); O to 1 Ru", "H*": "H to 2 Ru"}, "along_the_path": {"before": {"eV_against_the_top_on_the_structures_mesh": -0.45, "parting_C2–H3_Å": 1.14, "bonded": "Ru to 5 Ru; C to 1 Ru (×2); C to 2 Ru (×3); O to 1 Ru"}, "top": {"eV_against_the_top_on_the_structures_mesh": 0.0, "parting_C2–H3_Å": 1.57, "bonded": "Ru to 5 Ru; C to 1 Ru (×4); H to 1 Ru; C to 2 Ru (×2)"}, "after": {"eV_against_the_top_on_the_structures_mesh": -1.16, "parting_C2–H3_Å": 3.28, "bonded": "Ru to 5 Ru; C to 2 Ru (×2); H to 3 Ru; C to 1 Ru (×4); O to 1 Ru"}}, "at_the_top": {"bonds_to_the_slab_Å": {"Ru1–Ru(s)": [2.74, 2.74, 2.91, 2.94, 3.1], "C2–Ru(s)": [2.25], "H3–Ru(s)": [1.66], "C5–Ru(s)": [2.13], "C6–Ru(s)": [2.27, 2.53], "C9–Ru(s)": [2.26, 2.34], "C12–Ru(s)": [1.99], "C14–Ru(s)": [2.03]}, "own_bonds_Å": {"Ru1–C2": 2.26, "C2–C5": 1.5, "C5–C6": 1.45, "C5–C9": 1.46, "Ru1–C12": 2.02, "C12–O13": 1.22, "Ru1–C14": 2.1, "C14–O15": 1.2, "Ru1–C16": 1.88, "C16–O17": 1.16}, "bader_charge_e": -1.23, "bader_charges_e": {"Ru1": 0.53, "C2": -0.28, "C5": -0.07, "C6": -0.22, "C9": -0.24, "C12": 0.59, "O13": -1.11, "C14": 0.62, "O15": -1.1, "C16": 0.93, "O17": -1.11}, "work_function_eV": {"clean": 4.87, "with_it": 4.96}, "d_band_centre_of_the_bonded_atoms_when_clean_eV": -1.43, "largest_move_of_a_slab_atom_Å": 0.11, "wavenumbers_cm-1": "867i 40 56 73 89 94 123 139 143 172 199 227 248 281 316 323 342 351 370 410 423 439 448 477 481 518 554 586 614 665 681 808 873 936 961 977 1030 1131 1227 1263 1364 1383 1522 1634 1879 1968 2731 2920 2929 3036 3042", "structure_Å": "Ru1 0.00 0.00 0.96; C2 -0.67 -2.12 1.35; H3 0.14 -3.32 0.73; H4 0.03 -2.42 2.15; C5 -2.06 -2.54 1.75; C6 -3.21 -1.66 1.89; H7 -2.99 -0.58 1.96; H8 -4.02 -2.00 2.55; C9 -2.36 -3.96 1.85; H10 -1.47 -4.63 2.01; H11 -3.22 -4.27 2.46; C12 1.80 -0.88 1.24; O13 2.36 -1.84 1.75; C14 -0.23 2.09 1.09; O15 -0.82 2.88 1.77; C16 -0.55 0.10 2.75; O17 -0.87 0.13 3.87; Ru(s) -0.70 1.51 -1.47; Ru(s) 0.63 -0.88 -1.56; Ru(s) -1.98 -0.72 -0.79; Ru(s) 1.32 2.59 -0.12; Ru(s) 2.68 0.25 -0.14; Ru(s) -0.67 -3.07 -0.70; Ru(s) -3.25 -2.96 0.03; Ru(s) -4.50 -0.52 0.03; Ru(s) -1.91 -5.37 0.03"}}, "notes": ["Whatever has over nine atoms other than H is in a wider cell than the rest. Each energy is taken against its own cell's clean slab."], "doubts": ["Some of these results are doubtful; see the notes after them."], "notes_on_the_results": {"doubts": ["On PET-MAD the molecule broke as it landed in 10 of 64 tries, so it probably also has a faster way to split than this one."]}, "run_times": ["a search for a fragment's poses with the learned potential PET-MAD (117 atoms): 899 s on 16 vCPUs (AMD EPYC).", "a search for a step's saddles with the learned potential PET-MAD (117 atoms): 1,086 s on 16 vCPUs (Intel Xeon).", "rev-vdW-DF2 search for a saddle and its ends in our DFT code, with the learned potential PET-MAD choosing the steps, 2 runs (117 atoms): 1,303 to 5,925 s each on 16 vCPUs (AMD EPYC, Intel Xeon).", "rev-vdW-DF2 relaxation of a slab in our DFT code (100 atoms): 60 s on 16 vCPUs (AMD EPYC).", "rev-vdW-DF2 single point on a slab in our DFT code, with a search for lower electronic states, 3 runs (100 to 117 atoms): 44 to 833 s each on 16 vCPUs (AMD EPYC, Intel Xeon).", "r²SCAN+rVV10 single point on a slab in our DFT code, with a search for lower electronic states, 2 runs (100 to 117 atoms): 226 to 465 s each on 16 vCPUs (AMD EPYC).", "optB88-vdW single point on a slab in our DFT code, with a search for lower electronic states, 2 runs (100 to 117 atoms): 54 to 87 s each on 16 vCPUs (AMD EPYC).", "RPBE single point on a slab in our DFT code, with a search for lower electronic states, 2 runs (100 to 117 atoms): 59 to 106 s each on 16 vCPUs (Intel Xeon).", "searches for saddles and their ends with a learned potential, and not DFT (117 atoms): 28 s on one shared H100.", "rev-vdW-DF2 force constants of an adsorbate by finite differences in our DFT code, 3 runs (117 atoms): 1,233 to 4,511 s each on 16 vCPUs (AMD EPYC, Intel Xeon)."]}